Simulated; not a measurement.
{"material": "amorphous SiO₂/largely crystalline HfO₂ with an oxide layer of 75% Rb and 25% Ti", "family": "dipole layers between amorphous silica and largely crystalline hafnia", "design": {"dopant": "Ti", "codopant": "Rb", "share": 75}, "added_cations_1e14_per_cm2": {"Rb": 5.44, "Ti": 1.81}, "method": "Learned potentials made this structure. NEP89 quenched the two films, and PET-MAD relaxed them, and then, with every mass set to 25 u, melted the middle of the stack at 5000 K, held it at 3200 K for 4.5 ps, cooled it to 1400 K in 9 ps and then to 100 K, and relaxed it. r²SCAN at 500 eV (PAW, Γ point, dipole correction) then relaxed it for up to 12 steps, towards 0.12 eV/Å. Atoms tagged 0 stayed where the potentials put them, and those tagged 2 moved as one body. The undoped stacks' and crystalline oxides' values were calculated beforehand in the DFT code, with the same PAW files. A threshold shift is the vacuum step of a blank, which is the same stack with a layer of HfO₂, less this stack's.", "check_against_measurements": "This method missed its check: for six elements, differences between mean shifts were 0.32 V off, where 0.25 was allowed and predicting no change gives 0.44. That supports a large change's direction, and not its size. The other quantities are unchecked. No measured shift was compared for Rb. Measured with Ti alone, in other stacks: about +0.25 V for 1 nm of its oxide (Maeng et al., Applied Physics Letters 96, 082905, 2010).", "limits": "There is no silicon channel, gate metal or fixed charge, and the layer was put at the interface by hand. The potentials have no explicit long-range electrostatics. PET-MAD's energies favour large dipoles more than r²SCAN's do, so it probably exaggerates differences between layers. The slab's free faces can set its gap. The melt's height is fixed by an assumed volume for each oxide, which the added thickness mostly repeats.", "note": "This is one small glass. Its step scatters from glass to glass by 0.6 to 1.2 V, depending on the layer, so only the mean of many is a prediction. A state's shares are as the DFT code divides it among the atoms, and another division would give other shares.", "zero_of_the_shifts": "The blank only adds HfO₂ to HfO₂, which should shift nothing, yet its vacuum step lies 0.26 ± 0.05 V from that of the stack with no layer, for an unknown cause. So the zero of these shifts is unsure by about that much, and those from the blank were mostly more negative than the measured ones.", "threshold_shift_of_all_cells_V": {"mean": -1.564, "standard_error": 0.106, "cells": 126, "mean_from_the_stack_with_no_layer": -1.302}, "r2SCAN": {"vacuum_step_hafnia_less_silica_eV": 0.833, "slab_gap_eV": 3.014, "highest_filled_state_shares": {"O": 0.92, "Si": 0.0, "Hf": 0.06, "Rb": 0.02, "Ti": 0.0}, "lowest_empty_state_shares": {"O": 0.71, "Si": 0.24, "Hf": 0.0, "Rb": 0.04, "Ti": 0.01}, "threshold_shift_V": -2.451, "largest_force_left_eV_per_angstrom": 0.425, "dopants": {"Rb": {"effective_coordination_number": 5.24, "oxygen_bond_angstrom": 2.87, "share_of_its_oxygens_on_Si": 0.61, "share_of_its_oxygens_on_Hf": 0.43}, "Ti": {"effective_coordination_number": 4.18, "oxygen_bond_angstrom": 1.87, "share_of_its_oxygens_on_Si": 0.25, "share_of_its_oxygens_on_Hf": 0.62}}, "Si_O_Si_bridges": 44, "oxygens_on_one_Si": 8, "O_O_bonds": 0}, "structure_from_the_learned_potentials": {"cell_angstrom": [10.5, 10.5, 29.0], "elements": "O O O O Si O Si O O O O O Si O O Si Si Si O Si Si O O O Si O Si O O Si O O O Si O O O O O Si Si O O Si O O O O O Si Si O O O O O O Si Si O Si O O O Si Si O O Si O O Si O O Hf Hf O O O O O O O O O Hf Hf O Hf O Hf Hf Hf Hf O O Hf O Hf O O O O O O O O Hf Hf O Hf Hf Hf O O O Hf O O O O O O Hf O Hf O O O O O O Hf Hf O O O Hf O O O O Hf Hf O Rb Rb Rb O O Ti Rb O O O Rb O Rb Ti", "tags": "101100001101111010111001000011101101111100010001011101000000111001010010112112121122211212111222212212111212222211222221211211111212212111122212111111111111111", "positions_angstrom": [[3.524, 9.041, 9.586], [8.443, 6.073, 7.711], [8.106, 1.247, 11.759], [7.275, 7.584, 11.651], [9.724, 2.888, 8.192], [2.887, 0.908, 7.897], [4.263, 3.494, 6.864], [10.034, 6.24, 5.701], [6.702, 5.067, 12.552], [2.706, 7.2, 18.246], [4.219, 4.968, 6.198], [10.235, 6.571, 9.973], [3.182, 1.944, 9.185], [5.192, 7.187, 10.116], [0.802, 8.867, 10.05], [7.697, 0.242, 5.722], [1.284, 3.19, 11.447], [8.454, 5.959, 6.078], [9.266, 5.784, 12.56], [0.403, 5.719, 12.759], [3.791, 10.035, 10.875], [3.634, 6.554, 8.059], [2.22, 6.694, 5.895], [0.146, 0.52, 11.644], [1.938, 1.7, 6.81], [7.77, 4.581, 5.487], [6.352, 8.117, 5.981], [4.83, 7.526, 5.837], [7.964, 5.462, 10.224], [6.114, 8.365, 10.801], [1.932, 2.214, 12.584], [3.028, 2.708, 6.108], [8.922, 8.839, 8.88], [9.153, 5.68, 9.144], [8.655, 2.882, 7.005], [9.317, 1.826, 9.398], [5.064, 9.323, 11.665], [1.354, 4.775, 11.774], [2.011, 2.677, 10.062], [9.46, 1.588, 11.064], [7.491, 9.409, 8.365], [9.236, 10.458, 5.278], [0.541, 7.594, 7.796], [1.441, 0.645, 12.674], [6.641, 9.567, 5.249], [3.904, 3.24, 8.457], [10.012, 4.357, 8.827], [6.671, 9.501, 9.763], [6.643, 8.289, 7.564], [3.717, 7.406, 9.448], [7.766, 5.932, 11.812], [2.627, 10.202, 11.994], [7.672, 0.173, 7.356], [1.098, 0.247, 14.215], [0.144, 10.117, 7.563], [0.609, 8.67, 5.394], [5.844, 3.1, 6.693], [0.024, 8.908, 8.644], [0.727, 7.261, 6.195], [7.322, 1.73, 5.17], [0.995, 7.347, 10.641], [3.119, 5.373, 16.203], [2.481, 6.807, 10.305], [1.306, 0.767, 5.638], [0.179, 10.134, 5.933], [6.783, 6.885, 16.72], [0.671, 2.4, 7.611], [0.834, 7.252, 12.26], [3.73, 6.478, 6.462], [7.495, 7.1, 5.436], [4.075, 1.032, 10.221], [7.357, 3.101, 6.076], [4.962, 8.792, 19.846], [10.219, 10.481, 18.237], [7.38, 7.143, 23.402], [1.153, 3.701, 19.738], [10.079, 7.288, 18.316], [8.528, 1.894, 23.83], [6.486, 7.598, 15.354], [8.854, 3.645, 22.017], [10.152, 1.786, 20.192], [2.264, 1.908, 19.998], [3.278, 5.39, 23.828], [0.88, 3.641, 21.824], [0.841, 8.893, 23.783], [1.058, 0.226, 19.716], [8.955, 1.809, 18.462], [8.529, 8.892, 23.83], [6.464, 3.713, 19.601], [6.129, 3.646, 21.818], [3.546, 9.16, 18.113], [3.695, 2.01, 18.572], [1.15, 7.169, 19.665], [7.38, 3.643, 23.404], [3.284, 8.897, 23.826], [6.088, 8.895, 23.771], [4.72, 8.896, 22.297], [7.453, 1.89, 19.924], [9.972, 8.894, 22.308], [3.283, 1.894, 23.826], [10.257, 8.924, 20.276], [3.599, 3.643, 22.009], [2.288, 5.398, 19.86], [5.458, 6.479, 17.713], [2.164, 9.08, 19.687], [3.604, 7.144, 22.017], [3.549, 8.967, 16.259], [4.719, 1.895, 22.297], [7.383, 0.142, 23.403], [0.839, 1.895, 23.785], [9.971, 1.894, 22.309], [2.133, 3.642, 23.407], [6.309, 0.155, 19.669], [9.851, 1.57, 16.29], [8.852, 7.147, 22.012], [6.083, 5.394, 23.774], [2.133, 7.143, 23.408], [6.13, 7.142, 21.816], [0.882, 7.146, 21.823], [5.002, 5.48, 20.102], [3.603, 0.146, 22.01], [2.469, 3.639, 18.069], [0.281, 5.271, 16.805], [2.138, 0.143, 23.409], [7.371, 7.88, 17.914], [6.306, 7.157, 19.664], [7.576, 5.514, 19.596], [4.868, 0.329, 18.155], [4.994, 3.592, 18.214], [0.835, 5.398, 23.775], [7.924, 5.738, 16.654], [8.526, 5.396, 23.827], [4.717, 5.393, 22.299], [3.69, 5.373, 18.271], [6.087, 1.896, 23.77], [4.951, 1.881, 20.19], [10.281, 5.373, 20.103], [9.177, 5.188, 18.188], [7.696, 0.118, 18.135], [8.856, 0.143, 22.018], [0.882, 0.142, 21.828], [6.131, 0.143, 21.817], [8.913, 8.966, 18.74], [9.967, 5.397, 22.303], [7.836, 3.482, 18.042], [5.802, 10.177, 15.526], [8.345, 3.819, 14.719], [8.826, 9.433, 13.193], [10.274, 3.425, 18.339], [1.728, 2.683, 15.579], [1.579, 4.542, 15.889], [4.53, 6.479, 13.914], [2.223, 0.592, 17.699], [0.873, 5.362, 14.234], [7.503, 8.918, 20.168], [1.139, 7.845, 15.784], [10.174, 3.009, 11.468], [6.315, 2.994, 10.652], [1.01, 1.143, 16.023]]}, "structure_after_r2SCAN": {"cell_angstrom": [10.5, 10.5, 29.0], "elements": "O O O O Si O Si O O O O O Si O O Si Si Si O Si Si O O O Si O Si O O Si O O O Si O O O O O Si Si O O Si O O O O O Si Si O O O O O O Si Si O Si O O O Si Si O O Si O O Si O O Hf Hf O O O O O O O O O Hf Hf O Hf O Hf Hf Hf Hf O O Hf O Hf O O O O O O O O Hf Hf O Hf Hf Hf O O O Hf O O O O O O Hf O Hf O O O O O O Hf Hf O O O Hf O O O O Hf Hf O Rb Rb Rb O O Ti Rb O O O Rb O Rb Ti", "tags": "101100001101111010111001000011101101111100010001011101000000111001010010112112121122211212111222212212111212222211222221211211111212212111122212111111111111111", "positions_angstrom": [[3.478, 9.058, 9.512], [8.443, 6.073, 7.711], [8.027, 1.246, 11.698], [7.275, 7.642, 11.502], [9.724, 2.888, 8.192], [2.887, 0.908, 7.897], [4.263, 3.494, 6.864], [10.034, 6.24, 5.701], [6.501, 5.2, 12.396], [3.104, 7.716, 17.465], [4.219, 4.968, 6.198], [10.205, 6.566, 9.955], [3.132, 1.977, 9.182], [5.154, 7.237, 10.096], [0.787, 8.845, 10.049], [7.697, 0.242, 5.722], [1.198, 3.226, 11.397], [8.454, 5.959, 6.078], [9.122, 5.807, 12.448], [0.228, 5.714, 12.773], [3.737, 10.046, 10.808], [3.634, 6.554, 8.059], [2.22, 6.694, 5.895], [0.098, 0.532, 11.439], [1.938, 1.7, 6.81], [7.77, 4.581, 5.487], [6.352, 8.117, 5.981], [4.83, 7.526, 5.837], [7.894, 5.449, 10.152], [6.08, 8.431, 10.748], [1.901, 2.193, 12.434], [3.028, 2.708, 6.108], [8.917, 8.836, 8.868], [9.131, 5.665, 9.144], [8.655, 2.882, 7.005], [9.259, 1.826, 9.345], [5.018, 9.374, 11.6], [1.245, 4.789, 11.817], [1.955, 2.766, 9.992], [9.378, 1.594, 11.004], [7.491, 9.409, 8.365], [9.236, 10.458, 5.278], [0.541, 7.594, 7.796], [1.364, 0.65, 12.488], [6.641, 9.567, 5.249], [3.904, 3.24, 8.457], [10.012, 4.357, 8.827], [6.636, 9.569, 9.719], [6.643, 8.289, 7.564], [3.678, 7.421, 9.439], [7.65, 5.995, 11.709], [2.539, 10.157, 11.886], [7.672, 0.173, 7.356], [0.955, 0.288, 13.999], [0.144, 10.117, 7.563], [0.609, 8.67, 5.394], [5.844, 3.1, 6.693], [0.024, 8.908, 8.644], [0.727, 7.261, 6.195], [7.322, 1.73, 5.17], [0.952, 7.326, 10.654], [3.256, 5.623, 15.465], [2.454, 6.823, 10.314], [1.306, 0.767, 5.638], [0.179, 10.134, 5.933], [7.074, 7.452, 15.911], [0.671, 2.4, 7.611], [0.741, 7.236, 12.262], [3.73, 6.478, 6.462], [7.495, 7.1, 5.436], [4.011, 1.063, 10.216], [7.357, 3.101, 6.076], [5.187, 9.384, 19.041], [10.563, 11.106, 17.255], [7.592, 7.725, 22.562], [1.356, 4.233, 18.915], [10.172, 7.919, 17.541], [8.74, 2.475, 22.99], [6.766, 8.092, 14.504], [9.066, 4.226, 21.177], [10.398, 2.409, 19.299], [2.488, 2.466, 19.238], [3.49, 5.971, 22.987], [1.093, 4.222, 20.984], [1.054, 9.474, 22.942], [1.33, 0.737, 18.902], [9.135, 2.442, 17.656], [8.742, 9.473, 22.99], [6.694, 4.338, 18.81], [6.341, 4.227, 20.977], [3.813, 9.717, 17.337], [3.945, 2.49, 17.816], [1.422, 7.592, 18.744], [7.593, 4.225, 22.563], [3.496, 9.478, 22.986], [6.3, 9.476, 22.931], [4.932, 9.477, 21.456], [7.656, 2.508, 19.106], [10.184, 9.475, 21.468], [3.495, 2.475, 22.986], [10.419, 9.661, 19.417], [3.812, 4.225, 21.169], [2.568, 5.897, 19.118], [5.775, 6.899, 16.829], [2.336, 9.514, 18.873], [3.816, 7.726, 21.177], [3.903, 9.445, 15.49], [4.932, 2.477, 21.456], [7.596, 0.724, 22.563], [1.051, 2.476, 22.944], [10.183, 2.476, 21.469], [2.345, 4.224, 22.567], [6.546, 0.739, 18.865], [9.661, 2.115, 15.478], [9.065, 7.728, 21.172], [6.295, 5.976, 22.934], [2.345, 7.725, 22.567], [6.342, 7.724, 20.975], [1.094, 7.728, 20.983], [5.265, 6.042, 19.255], [3.815, 0.728, 21.17], [2.75, 4.124, 17.348], [1.078, 6.095, 16.923], [2.35, 0.725, 22.568], [7.511, 8.558, 17.062], [6.546, 7.761, 18.841], [7.836, 6.159, 18.788], [5.181, 0.887, 17.315], [5.267, 4.094, 17.394], [1.048, 5.979, 22.935], [8.346, 6.426, 15.858], [8.738, 5.978, 22.986], [4.929, 5.975, 21.458], [3.976, 5.885, 17.502], [6.299, 2.478, 22.93], [5.175, 2.412, 19.377], [10.488, 5.876, 19.308], [9.463, 5.834, 17.44], [7.964, 0.748, 17.347], [9.068, 0.725, 21.177], [1.094, 0.724, 20.987], [6.343, 0.724, 20.977], [9.125, 9.6, 17.904], [10.179, 5.978, 21.462], [8.11, 4.152, 17.29], [6.054, 10.742, 14.686], [7.882, 4.01, 14.503], [8.923, 9.284, 13.142], [10.602, 3.946, 17.272], [1.76, 2.905, 15.213], [1.712, 4.775, 15.767], [4.532, 6.976, 13.57], [2.565, 0.995, 17.134], [0.508, 5.398, 14.291], [7.722, 9.493, 19.336], [1.568, 8.133, 15.048], [10.094, 3.014, 11.412], [6.213, 3.038, 10.69], [0.799, 1.47, 15.57]]}, "run_times": ["melt and quench of 2 cells with the learned potential PET-MAD, 64 runs (159 atoms): 2,963 to 5,869 s each on 4 vCPUs (AMD EPYC, Intel Xeon).", "r²SCAN relaxation, 126 runs (159 atoms): 98 to 1,283 s each on 16 vCPUs (AMD EPYC, Intel Xeon).", "HSE06 single point, 4 runs (159 atoms): 597 to 708 s each on 16 vCPUs (AMD EPYC)."]}